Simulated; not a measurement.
{"formula": "Y2RhIr3", "space_group": "R-3m", "property": "optical response and colour of a metal", "method": {"name": "r²SCAN", "program": "dft", "known_error": "In our tests on 21 metals, its reflectance near 633 nm missed the measured one by 4 percentage points in the median, but by 19 to 28 in copper, TiN and AuAl₂, and in an earlier test by 38 in VN."}, "notes": ["The spectrum is that of independent particles, without local fields or spin–orbit coupling. The free electrons' damping isn't calculated, but taken as 0.1 eV. The transitions between bands are smeared by 0.1 eV, and their lifetimes, which would smooth peaks and dips, are left out.", "A reflectance is a flat surface's at normal incidence, and the colour is that of its mirror reflection in daylight. They and ε are means over polarisations. The film is free-standing and has that mean ε, and the sunlight is AM1.5G. The sphere is far smaller than the wavelength, and a value for a range is a mean over photon energy.", "The lowest plasmon is taken as the first energy at which ε₁ rises through zero with an ε₂ under 2, or under 5 if that zero is sharp. The strongest peak of energy loss can lie far higher. Over 8 eV ε₁ often grazes zero, so the plasmon can be many eV wide, and another zero could have counted. Its energy hasn't been tested against measurement."], "structure": {"cell": {"a": 5.324, "c": 13.03}, "sites": [["Y", "6c", 0, 0, 0.3756], ["Rh", "3a", 0, 0, 0], ["Ir", "9d", 0.5, 0, 0.5]], "relaxed_in": "r²SCAN", "starting_structure": "a calculated one from the Alexandria database"}, "values": {"unscreened_plasma_energy_of_free_electrons_eV": 2.82, "polarisation_of_plasmon_and_onset": "none, as they are those of the mean ε", "lowest_plasmon_eV": 14.31, "interband_onset_eV": null, "reflectance_percent": {"450 nm": 64, "550 nm": 64, "633 nm": 68, "650 nm": 68}, "permittivity_at_633_nm": {"ε1": -9.7, "ε2": 37}, "interband_ε2": {"0.5 eV": 82, "0.75 eV": 73, "1 eV": 62, "1.25 eV": 50, "1.5 eV": 43, "2 eV": 36, "3 eV": 16, "5 eV": 6.5}, "plasmonic_quality_−ε1/ε2_at_633_nm": 0.26, "colour_CIELAB": {"L*": 85, "a*": 2, "b*": 1, "C*": 2}, "sunlight_absorbed_by_an_opaque_piece_percent": 34, "daylight_through_a_10_nm_film_percent": 14, "width_of_hyperbolic_range_eV": 0.0, "absorption_of_a_small_sphere_in_water_um2_per_um3": {"400 to 700 nm": 11, "700 to 1350 nm": 2.9}, "mean_interband_ε2_from_800_to_2500_nm": 61}, "ground_state": {"method": "r²SCAN", "program": "dft", "energy_above_hull_meV_per_atom": 0, "magnetic_order": "none"}, "notes_on_the_results": {"notes": ["The mean ε₁ first rises through zero at 0.34 eV, but with an ε₂ of 118 that is too damped to count as a plasmon. The lowest zero that is sharp, or has little loss, is the plasmon at 14.31 eV.", "The mean ε₂ of the transitions between bands is already over 1 at 0.3 eV, the lowest energy that is looked at, so no onset is given. A clear window, in which it stays under 1 just above the plasmon, is looked for only where the plasmon lies under 5 eV.", "The absorption of a small sphere of it in water has no strong, clear peak between 0.5 and 5 eV, but rises to 74 μm² per μm³ by 5 eV. The sphere's plasmon needs ε₁ near −3.5 and a small ε₂.", "From 1.11 eV to 1.52 eV, ε₁ is negative for one polarisation and positive for another. But to count as hyperbolic it has to be larger in size than ε₂ in both, and no such range is 0.05 eV wide. Within that stretch it comes nearest at 1.24 eV, where ε is −3.3 + 52i across c and 7.4 + 50i along c."]}, "run_times": {"this_property": ["r²SCAN single point with independent-particle optics (6 atoms, 8×8×8 k-mesh, 108 bands, k·p interpolation between the k-points): 48 s on 4 vCPUs (AMD EPYC)."]}}